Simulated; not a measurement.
{"title": "The residual resistivity of Nb (bcc) with F between the sites, 6.0 for each 100 of all its sites", "composition, at.%": {"Nb": 94.3, "F": 5.7}, "the perfect crystal": "Nb (bcc), Im-3m (229)", "series": ["The residual resistivity of Nb (bcc) with F between the sites", "The residual resistivity of Nb (bcc) with defects, about 6 for each 100 of all the crystal's sites", "The residual resistivity of conductors with F between the sites, about 6 for each 100 of all the crystal's sites"], "method": "The Kubo–Greenwood formula, summed by our own script on the levels and velocities of plane-wave PAW DFT in VASP 6.6.1, in r²SCAN, PBEsol and LDA, all on structures that PBEsol relaxed at 520 eV on 2×2×2 k-points. Each method has one self-consistent run on each cell, on 8 other inequivalent k-points, at 400 eV, with a Gaussian smearing of 0.1 eV and the PBE PAW datasets F and Nb_pv. The runs have no spin, and no moments were tried. A periodic cell conducts perfectly by itself, so each one's conductivity, as a mean over directions, was summed with an added scattering rate η of 0.1 to 0.5 eV (a Lorentzian's half width), and fitted to 1/(ρ + aη) + cη. The result is the cells' mean ρ, and the extrapolation is our own. The atoms are at rest, so it leaves out phonons, as well as grain boundaries, surfaces, spin–orbit coupling and localisation beyond the cell.", "structures found by": "Three supercells of different shapes each had 200 Nb sites. In each, 12 F atoms were put at random, but at least 2.45 Å apart, on images of one place. That place is the lowest that the learned potential PET-MAD found for a lone one, by relaxing it from 3 holes and points between neighbours. Each cell was shaken and relaxed on PET-MAD, and PBEsol then relaxed its atoms and its cell. The disorder is frozen in, and wasn't annealed. We didn't calculate whether the crystal would hold so much, or would hold it in this form, so a real film may instead have other defects, clusters or a second phase.", "our tests": "We compared about 680 of our results with about 3 defects for each 100 sites, in PBEsol, with the dilute limit by another method and program, which they needn't match exactly. In hosts with ample carriers, about 530 defects with no spin gave a median of 0.99 times that limit, with four fifths between 0.78 and 1.22 times, and all between 0.3 and 2.5. Another 70 weak scatterers, whose limit is under 5 µΩ·cm, gave 0.8 to 2.3 times, and 34 that were run with spin 0.2 to 1.9. In semimetals and other hosts with few carriers, 46 gave 0.1 to 3.3 times. That leaves out the cases that we call unresolved and ten whose guests lay in another place, and no larger amount was compared. The functionals share these errors, so their spread is no bound on them.", "lab check": "This method narrowly passed its lab check on crystals. r²SCAN (or PBEsol, for three with moments) was off by a factor of 1.32 on average, where our limit for passing is 1.35, against the measured residual resistivities of 21 crystals with 2 to 26% of vacancies or solutes. It gave 0.6 to 1.3 times the measured value, but 3.5 times for one nitride whose perfect crystal is unstable. It put in the right order all ten pairs that differ only in amount, and whose measured values differ by over 20%. None had interstitials or exchanged atoms, and none was of NiAl, TiN, Ru, Mo, Rh or Ir.", "results": {"r²SCAN": {"the residual resistivity, in µΩ·cm": 34.6, "the same from each cell alone, µΩ·cm": [35.9, 33.1, 34.9], "the same from η of 0.2 to 0.6 eV, µΩ·cm": 35.4, "the same for the perfect crystal, which should give zero, µΩ·cm": 0.1, "states at the Fermi level, per eV and atom": 1.0, "the perfect crystal's states there": 1.4}, "PBEsol": {"the residual resistivity, in µΩ·cm": 33.7, "the same from each cell alone, µΩ·cm": [35.0, 32.0, 34.0], "the same from η of 0.2 to 0.6 eV, µΩ·cm": 34.4, "the same for the perfect crystal, which should give zero, µΩ·cm": 0.1, "states at the Fermi level, per eV and atom": 1.1, "the perfect crystal's states there": 1.5}, "LDA": {"the residual resistivity, in µΩ·cm": 33.2, "the same from each cell alone, µΩ·cm": [34.6, 31.5, 33.5], "the same from η of 0.2 to 0.6 eV, µΩ·cm": 34.0, "the same for the perfect crystal, which should give zero, µΩ·cm": 0.1, "states at the Fermi level, per eV and atom": 1.1, "the perfect crystal's states there": 1.5}}, "the methods' range, as % of their mean": 4, "the resistivity over the number of defects for each 100 of all the sites, µΩ·cm": {"r²SCAN": 5.8, "PBEsol": 5.6, "LDA": 5.5}, "each element's rough share of the states at the Fermi level within the atoms' spheres, in r²SCAN, %": {"Nb": 100, "F": 0}, "the relaxed cells, in PBEsol": {"density, g/cm³": 8.49, "the perfect crystal's density, g/cm³": 8.7, "swelling over the perfect crystal with as many sites, % by volume (unsure by 0.5 points or more)": 3.7, "a guest's mean number of host atoms within 1.25 times its distance from the second nearest": {"Nb": 5.7}, "the largest principal strain of any cell against the perfect crystal, at equal volumes, % (unsure by up to 2 points)": 2.0, "rms move of the atoms from their sites, Å": 0.17, "shortest and typical distance from an atom of the first element to the nearest of the second, Å": {"F–F": [2.27, 4.14], "F–Nb": [2.05, 2.08], "Nb–Nb": [2.59, 2.76]}}, "the first cell": {"vectors, Å": [[-3.324, -6.632, -13.262], [3.273, -13.306, 6.665], [-15.006, -1.723, 5.018]], "atoms, Å": [["F", -4.96, -11.55, 0.05], ["F", -3.29, -8.24, -11.69], ["F", -3.35, -8.35, 3.43], ["F", -16.5, -11.64, -3.46], ["F", -6.69, -15.07, 8.31], ["F", -8.23, -5.0, 3.35], ["F", -11.71, -6.34, -0.23], ["F", -13.32, -5.25, -1.42], ["F", -1.91, -13.29, -1.6], ["F", 0.0, -9.85, -1.64], ["F", -2.08, -8.52, -6.78], ["F", -11.72, -16.65, -4.91], ["Nb", -10.02, -19.99, -3.19], ["Nb", -8.39, -18.3, -4.88], ["Nb", -6.73, -16.65, -6.52], ["Nb", -6.69, -19.93, -3.21], ["Nb", -5.06, -18.29, -4.9], ["Nb", -3.37, -16.66, -6.56], ["Nb", -1.68, -15.03, -8.22], ["Nb", -1.72, -18.28, -4.97], ["Nb", -14.99, -15.03, -4.93], ["Nb", -13.33, -13.31, -6.58], ["Nb", -15.04, -18.36, -1.59], ["Nb", -13.42, -16.68, -3.21], ["Nb", -11.68, -14.56, -4.84], ["Nb", -9.95, -13.28, -6.5], ["Nb", -8.35, -11.59, -8.21], ["Nb", -6.68, -9.93, -9.9], ["Nb", -5.37, -8.3, -11.64], ["Nb", -13.35, -19.91, 0.01], ["Nb", -11.73, -18.28, -1.6], ["Nb", -10.02, -16.65, -3.17], ["Nb", -8.39, -14.96, -4.9], ["Nb", -6.71, -13.33, -6.61], ["Nb", -4.99, -11.62, -8.24], ["Nb", -3.37, -10.0, -9.94], ["Nb", -8.39, -18.28, -1.58], ["Nb", -6.76, -16.64, -3.25], ["Nb", -5.06, -15.01, -4.97], ["Nb", -3.37, -13.39, -6.57], ["Nb", -1.7, -12.0, -8.28], ["Nb", -5.09, -18.34, -1.64], ["Nb", -3.43, -16.71, -3.31], ["Nb", -1.7, -15.0, -4.92], ["Nb", -0.05, -16.65, -3.33], ["Nb", -16.21, -9.98, -6.65], ["Nb", -14.94, -8.3, -8.33], ["Nb", -14.86, -11.64, -4.98], ["Nb", -13.22, -9.91, -6.6], ["Nb", -11.61, -8.31, -8.26], ["Nb", -15.01, -15.07, -1.58], ["Nb", -13.35, -13.28, -3.22], ["Nb", -11.63, -11.55, -4.83], ["Nb", -9.93, -9.92, -6.52], ["Nb", -8.32, -8.3, -8.24], ["Nb", -6.7, -6.65, -9.92], ["Nb", -13.37, -16.64, 0.03], ["Nb", -11.69, -14.96, -1.58], ["Nb", -9.98, -13.24, -3.16], ["Nb", -8.35, -11.63, -4.89], ["Nb", -6.68, -9.99, -6.6], ["Nb", -5.01, -8.3, -8.32], ["Nb", -3.36, -6.52, -10.05], ["Nb", -11.72, -18.23, 1.73], ["Nb", -10.06, -16.6, 0.05], ["Nb", -8.39, -14.97, -1.58], ["Nb", -6.72, -13.35, -3.33], ["Nb", -5.09, -11.72, -4.99], ["Nb", -3.53, -10.12, -6.54], ["Nb", -16.52, -9.52, -3.68], ["Nb", -8.39, -18.27, 1.7], ["Nb", -6.76, -16.65, 0.02], ["Nb", -5.08, -15.02, -1.64], ["Nb", -3.39, -13.39, -3.36], ["Nb", -1.72, -11.71, -5.01], ["Nb", -3.46, -16.73, 0.02], ["Nb", -1.77, -15.38, -1.64], ["Nb", 0.01, -13.28, -3.35], ["Nb", -0.16, -16.68, 0.05], ["Nb", -14.82, -8.14, -5.07], ["Nb", -13.3, -6.6, -6.62], ["Nb", -14.92, -11.72, -1.65], ["Nb", -13.29, -9.89, -3.27], ["Nb", -11.61, -8.28, -4.9], ["Nb", -10.0, -6.64, -6.62], ["Nb", -13.3, -13.36, 0.01], ["Nb", -11.67, -11.6, -1.59], ["Nb", -9.97, -9.97, -3.22], ["Nb", -8.31, -8.34, -4.94], ["Nb", -6.67, -6.72, -6.63], ["Nb", -5.05, -5.07, -8.31], ["Nb", -13.49, -16.61, 3.34], ["Nb", -11.71, -14.95, 1.71], ["Nb", -10.02, -13.29, 0.09], ["Nb", -8.34, -11.66, -1.57], ["Nb", -6.69, -9.99, -3.29], ["Nb", -5.05, -8.35, -4.93], ["Nb", -3.41, -6.63, -6.65], ["Nb", -10.06, -16.54, 3.29], ["Nb", -8.42, -14.95, 1.7], ["Nb", -6.78, -13.4, 0.07], ["Nb", -5.02, -11.67, -2.03], ["Nb", -3.35, -9.95, -3.32], ["Nb", -1.73, -8.27, -4.72], ["Nb", -6.63, -16.58, 3.25], ["Nb", -5.11, -15.03, 1.7], ["Nb", -3.43, -13.44, 0.11], ["Nb", -1.66, -11.25, -1.62], ["Nb", -14.97, -11.69, 1.28], ["Nb", -1.78, -15.05, 1.66], ["Nb", -0.08, -13.3, 0.09], ["Nb", 1.49, -14.96, 1.69], ["Nb", -16.73, -6.61, -3.32], ["Nb", -15.0, -8.27, -1.67], ["Nb", -13.31, -6.61, -3.33], ["Nb", -13.3, -9.95, 0.02], ["Nb", -11.62, -8.34, -1.65], ["Nb", -9.9, -6.69, -3.36], ["Nb", -8.31, -5.04, -5.03], ["Nb", -13.33, -13.37, 3.4], ["Nb", -11.67, -11.65, 1.73], ["Nb", -9.98, -9.98, 0.09], ["Nb", -8.26, -8.38, -1.64], ["Nb", -6.61, -6.71, -3.34], ["Nb", -5.03, -5.05, -4.98], ["Nb", -11.77, -15.02, 5.02], ["Nb", -10.08, -13.3, 3.38], ["Nb", -8.38, -11.65, 1.75], ["Nb", -6.69, -10.0, 0.08], ["Nb", -4.95, -8.34, -1.6], ["Nb", -3.36, -6.63, -3.25], ["Nb", -1.79, -5.01, -4.98], ["Nb", -10.2, -16.69, 6.67], ["Nb", -8.41, -15.01, 5.01], ["Nb", -6.79, -13.36, 3.48], ["Nb", -5.13, -11.78, 2.11], ["Nb", -3.32, -9.96, 0.12], ["Nb", -1.68, -8.17, -1.55], ["Nb", -5.03, -15.02, 5.03], ["Nb", -3.39, -13.46, 3.42], ["Nb", -1.72, -11.74, 1.76], ["Nb", -0.01, -9.94, 0.47], ["Nb", -1.71, -15.03, 4.99], ["Nb", -0.07, -13.38, 3.34], ["Nb", 1.6, -11.67, 1.74], ["Nb", -15.4, -4.94, -1.67], ["Nb", -15.06, -8.4, 1.82], ["Nb", -13.74, -6.82, 0.17], ["Nb", -11.27, -4.84, -1.86], ["Nb", -13.26, -9.98, 3.41], ["Nb", -11.65, -8.4, 1.77], ["Nb", -9.65, -6.75, -0.01], ["Nb", -8.2, -5.04, -1.76], ["Nb", -6.65, -3.38, -3.37], ["Nb", -11.72, -11.68, 5.06], ["Nb", -10.03, -10.0, 3.41], ["Nb", -8.25, -8.36, 1.72], ["Nb", -6.53, -6.75, -0.04], ["Nb", -4.95, -5.02, -1.66], ["Nb", -3.38, -3.36, -3.33], ["Nb", -11.83, -15.05, 8.36], ["Nb", -10.15, -13.4, 6.65], ["Nb", -8.41, -11.67, 5.08], ["Nb", -6.72, -9.99, 3.47], ["Nb", -5.01, -8.37, 1.72], ["Nb", -3.3, -6.63, 0.08], ["Nb", -1.66, -5.0, -1.63], ["Nb", -8.79, -15.11, 8.34], ["Nb", -6.72, -13.37, 6.69], ["Nb", -5.08, -11.74, 5.16], ["Nb", -3.35, -10.43, 3.49], ["Nb", -1.65, -8.28, 1.77], ["Nb", 0.06, -6.6, 0.07], ["Nb", -3.35, -13.33, 6.69], ["Nb", -1.7, -11.77, 5.12], ["Nb", -0.05, -10.05, 3.46], ["Nb", -0.08, -13.31, 6.63], ["Nb", 1.6, -11.66, 5.02], ["Nb", -15.12, -5.04, 1.73], ["Nb", -13.31, -6.74, 3.34], ["Nb", -11.65, -5.01, 1.69], ["Nb", -9.9, -3.35, -0.08], ["Nb", -13.32, -10.02, 6.76], ["Nb", -11.66, -8.37, 5.02], ["Nb", -10.0, -6.72, 3.33], ["Nb", -8.2, -5.02, 1.27], ["Nb", -6.54, -3.37, -0.08], ["Nb", -11.74, -11.73, 8.36], ["Nb", -10.07, -10.04, 6.66], ["Nb", -8.33, -8.33, 5.07], ["Nb", -6.6, -6.73, 3.37], ["Nb", -4.96, -4.97, 1.65], ["Nb", -3.32, -3.35, -0.05], ["Nb", -1.7, -1.69, -1.69], ["Nb", -10.14, -13.39, 10.02], ["Nb", -8.43, -12.1, 8.38], ["Nb", -6.72, -10.03, 6.72], ["Nb", -5.05, -8.36, 5.1], ["Nb", -3.32, -6.27, 3.37], ["Nb", -1.63, -4.93, 1.66], ["Nb", 0.03, -3.36, -0.04], ["Nb", -1.67, -8.39, 5.09], ["Nb", -0.02, -6.69, 3.35], ["Nb", -13.35, -3.44, 3.35], ["Nb", -13.29, -6.7, 6.66], ["Nb", -11.57, -5.07, 4.98], ["Nb", -10.01, -3.38, 3.39], ["Nb", -7.88, -1.72, 1.69], ["Nb", -11.61, -11.64, -7.84], ["Nb", -6.57, -3.36, 3.39], ["Nb", -4.97, -1.65, 1.66], ["Nb", -11.73, -15.0, 11.58]]}, "run_times": ["relaxations with the learned potential PET-MAD, and not DFT, 5 runs (55 to 212 atoms): 29 to 74 s each on 4 vCPUs (AMD EPYC).", "PBEsol relaxation, in VASP, 8 runs (200 to 212 atoms): 3,508 to 25,787 s each on 32 vCPUs (AMD EPYC).", "r²SCAN single point with optical matrix elements, in VASP, 6 runs (200 to 212 atoms): 5,649 to 13,872 s each on 32 vCPUs (AMD EPYC, Intel Xeon).", "PBEsol single point with optical matrix elements, in VASP, 6 runs (200 to 212 atoms): 2,806 to 8,189 s each on 32 vCPUs (AMD EPYC, Intel Xeon).", "LDA single point with optical matrix elements, in VASP, 6 runs (200 to 212 atoms): 3,274 to 11,615 s each on 32 vCPUs (AMD EPYC, Intel Xeon)."]}